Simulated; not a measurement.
{"formula": "CdBr2", "space_group": "R-3m", "property": "Seebeck coefficient against doping and temperature", "of": {"carriers": "holes"}, "method": {"name": "Boltzmann equation at a constant relaxation time, on HSE06's bands with spin–orbit coupling, as our own script fitted them to its levels and r²SCAN's", "program": "The DFT code and BoltzTraP2 26.3.1", "known_error": "In our only tests with gaps over 1 eV in r²SCAN, on three oxides and TiCoSb, whose gaps reach 2.2 eV, it fell short of all 14 measured coefficients, typically by a third."}, "notes": ["BoltzTraP2 interpolated the bands from 226 k-points that symmetry leaves distinct, and misses further points near the edges by about 1 meV.", "Each mass is that of one parabolic band with as many holes and the same conductivity or Seebeck coefficient.", "The values without an axis are for grains of all orientations side by side.", "While one sign of carrier conducts, the coefficient depends on how the relaxation time changes with energy, and not on its length. The second set of values has scattering in proportion to the density of states, which in doped crystals missed measurements by more, nearly always falling short, and sometimes had the wrong sign.", "Doping only moves the Fermi level in the static crystal's bands, which is crude at 10²¹ per cm³. Phonon drag and polarons are left out, and whether the crystal can be so doped or so heated isn't calculated.", "The remaining notes are on the crystal's structure and ground state.", "The gap of a halide in r²SCAN+rVV10 is typically 25 to 35% too narrow, by our tests."], "caution": "Some of these results are doubtful; see the notes after them.", "values": {"net_doping_per_cm3": [1e+18, 1e+19, 1e+20, 1e+21], "seebeck_coefficient_microvolt_per_K": {"300 K": [725, 527, 335, 164], "600 K": [814, 616, 418, 223], "900 K": [848, 650, 452, 254]}, "seebeck_coefficient_with_scattering_by_density_of_states_microvolt_per_K": {"300 K": [570, 373, 194, 89], "600 K": [734, 537, 342, 174], "900 K": [805, 607, 410, 222]}, "seebeck_coefficient_by_axis_microvolt_per_K": {"a": {"300 K": [708, 511, 321, 158], "600 K": [810, 612, 414, 222], "900 K": [849, 651, 453, 256]}, "c": {"300 K": [751, 553, 356, 172], "600 K": [819, 621, 422, 225], "900 K": [847, 648, 450, 251]}}, "conductivity_over_relaxation_time_1e18_per_ohm_m_s": {"300 K": [0.021, 0.21, 2.1, 19], "600 K": [0.016, 0.16, 1.6, 16], "900 K": [0.014, 0.14, 1.4, 13]}, "conductivity_over_relaxation_time_by_axis_1e18_per_ohm_m_s": {"a": {"300 K": [0.019, 0.19, 1.9, 16], "600 K": [0.014, 0.14, 1.4, 13], "900 K": [0.012, 0.12, 1.2, 11]}, "c": {"300 K": [0.024, 0.24, 2.5, 24], "600 K": [0.021, 0.21, 2.1, 21], "900 K": [0.018, 0.18, 1.8, 17]}}, "fermi_level_below_the_valence_band_top_eV": {"300 K": [-0.13, -0.07, -0.01, 0.06], "600 K": [-0.35, -0.23, -0.11, 0.02], "900 K": [-0.58, -0.4, -0.23, -0.04]}, "conductivity_mass_in_electron_masses": {"300 K": [1.3, 1.3, 1.4, 1.5], "600 K": [1.7, 1.7, 1.7, 1.8], "900 K": [2.0, 2.0, 2.0, 2.1]}, "seebeck_mass_in_electron_masses": {"300 K": [6.0, 6.0, 6.2, 7.0], "600 K": [6.0, 6.0, 6.0, 5.8], "900 K": [5.2, 5.2, 5.2, 5.0]}, "highest_power_factor_over_relaxation_time_1e10_W_per_m_K2_s": {"300 K": 50, "600 K": 78, "900 K": 86}, "doping_at_that_power_factor_per_cm3": {"300 K": 1e+21, "600 K": 1e+21, "900 K": 1e+21}, "seebeck_coefficient_at_that_power_factor_microvolt_per_K": {"300 K": 164, "600 K": 223, "900 K": 254}, "gap_of_these_bands_eV": 3.89}, "structure": {"cell": {"a": 3.981, "c": 18.869}, "sites": [["Cd", "3a", 0, 0, 0], ["Br", "6c", 0, 0, 0.2503]], "relaxed_in": "r²SCAN+rVV10", "starting_structure": "a calculated one from the Materials Project"}, "ground_state": {"method": "r²SCAN+rVV10", "program": "dft", "energy_above_hull_meV_per_atom": 0, "magnetic_order": "none"}, "notes_on_the_results": {"notes": ["The bands are r²SCAN's, corrected by a fit to HSE06's own levels at 58 k-points. Near the edges the fit misses a point that is left out of it by about 2 meV, on average.", "The bands have a gap of 3.89 eV, against a gap of 3.35 eV in r²SCAN with spin–orbit coupling.", "Within 0.3 eV of their top, the valence bands have maxima at the zone-boundary point k = (0, 0, 1.5) (one valley), at the zone-boundary point k = (0, 0.5, 1) (3 valleys, 0.03 eV lower) and at Γ (one valley, 0.19 eV lower). Here k is in the reciprocal axes of the conventional cell. Valleys with a barrier of under 15 meV between them count as one.", "The highest power factor is sought among the dopings of 10¹⁷ to 10²¹ per cm³ that give the coefficient the carriers' own sign, and leave the Fermi level within 0.5 eV of the gap. At 300, 600 and 900 K it is still rising at one of those limits."]}, "run_times": {"this_property": ["r²SCAN single point, 2 runs (3 atoms): 5 s (108 k-points) and 6 s (500 k-points) on 4 vCPUs (AMD EPYC).", "r²SCAN single point with band energies, 3 runs (3 atoms, 108 k-points): from 4 s (bands at 35 k-points) to 6 s (bands at 89 k-points) on 4 vCPUs (AMD EPYC), summing to 15 s.", "r²SCAN+SOC single point with band energies, 4 runs (3 atoms, 108 k-points): from 6 s (bands at 10 k-points) to 11 s (bands at 58 k-points) on 4 vCPUs (AMD EPYC), summing to 30 s.", "r²SCAN+SOC single point with band energies (3 atoms, 108 k-points, bands at 173 k-points): 8 s on 16 vCPUs (AMD EPYC).", "Gaussian-process model of a hybrid's correction to the bands, 3 runs: 1 s each on 4 vCPUs (Intel Xeon), summing to 3 s.", "HSE06+SOC single point with band energies, 2 runs (3 atoms, 64 k-points, light settings): 31 s (bands at 28 k-points) and 31 s (bands at 20 k-points) on 16 vCPUs (AMD EPYC).", "BoltzTraP2, band interpolation and Boltzmann transport (3 atoms, 6 bands, 226 irreducible k-points): 7 s on 4 vCPUs (Intel Xeon).", "BoltzTraP2, band interpolation and search for valleys (3 atoms, 6 bands, 226 irreducible k-points): 3 s on 4 vCPUs (Intel Xeon).", "Together these used 23 vCPU-minutes."]}}